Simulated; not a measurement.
{"formula": "La3Si2", "space_group": "Immm", "property": "orbital make-up of the electronic states", "method": {"name": "r²SCAN, with Löwdin's projections of the states", "program": "our DFT code", "known_error": "In our tests on 61 crystals, our DFT code and VASP agreed within 0.05 eV on a centre and 1 point on a share nine times in ten, but another choice of orbitals often changes a share by 10 to 60% of itself, and typically moves a centre by 0.1 eV, or by 0.3 for an early metal's d and 0.7 for a metal's p."}, "notes": ["Our DFT code projects the states on free atoms' orbitals, made orthogonal by Löwdin's method, and our own script averages over energy, so counts and shares are approximate.", "A shell's centre is the mean energy of the middle 80% of its filled states, over all its element's atoms, and its marks are the means around their 10% and 90% points. Its count includes its share of the bonds, so a formally empty shell has one too.", "Energies are from the Fermi level, and states are counted down to −12 eV, or −17 for La 5d and Si 3p. A shell may have gaps between its marks, so its centre is a mean and needn't be a level. Weight in a distant band can pull a mark far out, and the centre too.", "Densities of states are of both spins, and are converged to about 5%, except beside narrow peaks and in dips. Those at the Fermi level are averaged over about 0.1 eV, so beside a steep edge they take in its tail.", "The rest of the states lies in shells that aren't named, such as most elements' outer s, or in no orbital, as between the atoms. Most metals' empty p shells aren't projected on, so their neighbours' counts and shares take in part of that weight.", "The d shell of La is wide enough to take in part of the neighbours' states, so its weight in the filled states and at the Fermi level can be too high.", "The f shell of La is empty in the free atom, so its count is mixed in from other states, and its weight in the filled states and at the Fermi level depends much on the projection."], "caution": "The crystal's structure or ground state is in some doubt; see the notes after the results.", "structure": {"cell": {"a": 4.588, "b": 6.669, "c": 9.16}, "sites": [["La", "2a", 0, 0, 0], ["La", "4j", 0.5, 0, 0.2947], ["Si", "4h", 0, 0.1849, 0.5]], "relaxed_in": "r²SCAN", "starting_structure": "a calculated one from the Alexandria database"}, "values": {"filled_shells": {"La 5d": {"electrons_per_atom": 2.2, "centre_eV": -1.61, "lower_mark_eV": -5.4, "upper_mark_eV": -0.2}, "La 4f": {"electrons_per_atom": 0.1, "centre_eV": -1.23, "lower_mark_eV": -3.9, "upper_mark_eV": -0.2}, "Si 3p": {"electrons_per_atom": 2.9, "centre_eV": -2.11, "lower_mark_eV": -4.3, "upper_mark_eV": -0.9}}, "states_at_the_fermi_level_per_eV_per_atom": 0.72, "mean_states_per_eV_per_atom_in_ranges_from_the_fermi_level": {"−1.5 to 0 eV": 0.83, "−0.3 to 0 eV": 0.79, "0 to 0.3 eV": 0.9, "0 to 1.5 eV": 0.99}, "shares_at_the_fermi_level_percent": {"La 5d": 76, "Si 3p": 8, "La 4f": 7, "the rest": 9}, "states_at_the_fermi_level_per_eV_per_atom_of_its_element": {"La 5d": 0.91, "La 4f": 0.09, "Si 3p": 0.14}}, "ground_state": {"method": "r²SCAN", "program": "our DFT code", "energy_above_hull_meV_per_atom": 54, "magnetic_order": "ferromagnetic", "kind_of_order_is_decided_in_this_method": false}, "notes_on_the_results": {"notes": ["Within 1.5 eV of the Fermi level the density of states, per eV and atom and averaged over about 0.1 eV, is highest (1.39) at the upper end of that range. Within 1.5 eV of the Fermi level it is lowest (0.53) at −0.50 eV.", "The remaining notes are on the crystal's structure and ground state.", "Another structure of this formula, one from the Materials Project in space group P4/mbm, lies 42 meV per atom below the crystal.", "The magnetic order is undecided, since the lowest states are too close to rank with confidence. DFT often gives a metal weak moments that the real one lacks, so this one's may not be real."]}, "run_times": {"this_property": ["Our DFT code, r²SCAN single point with density of states (5 atoms, 9×9×9 k-mesh, 17×17×17 k-mesh for the density of states, spin-polarised): 40 s on 16 vCPUs (AMD EPYC)."]}}